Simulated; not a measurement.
{"molecule": "Ge(dmamp)", "what": "The cross section and rate for the ionisation of (1-dimethylamino-2-methyl-2-propoxo)germanium by electrons, with its polarisability, in the gas", "formula": "C6H14GeNO", "ligands": {"dmamp": "1-dimethylamino-2-methyl-2-propoxo"}, "about": "Each species is calculated as one molecule in vacuum, in its lowest form found. Molecules are chosen to fill series, and some have never been made.", "series": ["The ions of M(dmamp), in the gas", "The ions of GeX, in the gas"], "method": {"structure": "The lowest form found of the neutral, a doublet, from starts that the learned potential OrbMol-v2 proposed. It was relaxed in ωB97X-D3(BJ), in PySCF.", "cross_section": "The binary-encounter-Bethe (BEB) model of Kim and Rudd (Phys. Rev. A 50, 3954), a formula with no fitted constant, on the binding and kinetic energies of Hartree–Fock orbitals from PySCF 2.15.1. Those are in def2-TZVP. The level with the largest share (96%) of the orbital that ωB97X-D3(BJ)'s ion lacks is moved to ωB97M-V's vertical ionisation energy, as is any that lies above that, and the others keep Hartree–Fock's energies, which are often too deep. The rates depend strongly on those levels, so they're rougher than the peak. It's the total over all the ions that a collision gives, but leaves out excitation followed by autoionisation. Orbitals of like energies are listed together. Atoms beyond Ne have that basis uncontracted, and SBKJC core potentials, after Huo and Kim (Chem. Phys. Lett. 319, 576). Ionisation from those cores is left out.", "on_G₀W₀'s_levels": "The same sum, on ωB97X-D3(BJ)'s orbitals in that basis, with their binding energies from PySCF's G₀W₀ (density-fitted, by analytic continuation), and with no level moved. Each estimates a band of the photoelectron spectrum, without spin–orbit coupling, though beyond about 20 eV a real band often breaks up into satellites. Levels that DFT puts deeper than 40 eV only keep DFT's energies, and are marked so. A level's make-up is Löwdin's, in the free atoms' orbitals. Each spin has levels of its own, which only roughly stand for the ion's multiplets.", "dipole_and_polarisability": "ωB97M-V without its VV10 term, in PySCF, with all electrons in x2c-TZVPPall and diffuse functions. The polarisability is the electronic part alone, from the dipole in small static fields."}, "checks_against_measurements": ["On 13 measured peak cross sections of main-group molecules (etchants, CO2 and halides of Si, Ga, Ge and Sn), BEB on Hartree–Fock's levels is off by a mean of 1.54 Å² (20.6%), and it misses the limits that were set beforehand (20% in values, 50% in their differences, and 85% of those with the right sign). Its mean signed error is -9.8%, and its largest is 3.71 Å². Its differences between related molecules are 38% off, and 10 of the 11 that are clearly not zero have the right sign. On those 13, BEB on G₀W₀'s levels is off by 22.7%, and misses the limits too. On 7 more (alcohols, oxides of nitrogen and C2H2), which are too few to judge, the two are off by 12.5% and 20.6%, or 16.1% and 19.5% with a rough value for SiMe4.", "The rates, and the cross sections away from the peak, aren't checked.", "On 240 measured photoelectron bands up to 20 eV, of 50 small closed-shell molecules with no metal (matched in order), G₀W₀ is off by a mean of 0.24 eV (1.6%) and at most 1.0 eV, which passes the limit of 3% that was set beforehand. On 58 measured first bands of closed shells, many with heavy atoms, G₀W₀ is off by a mean of 0.15 eV (1.3%) and at most 0.5 eV, which passes the limit of 3% that was set beforehand. Radicals' aren't checked.", "On 16 measured polarisabilities (of hydrides, halides, three metallocenes and OsO4), ωB97M-V is off by a mean of 0.31 Å³ (3.6%), which passes the limit of 6% that was set beforehand, as do its trends. It had no case like this one, so this counts as unchecked."], "vertical_ionisation_energy_eV": {"ωB97M-V": 5.35, "PBE0-D3(BJ)": 5.42, "r²SCAN-D4": 5.47, "B2GP-PLYP-D3(BJ)": 5.33}, "Hartree–Fock_orbitals_[binding_eV,kinetic_eV,electrons]": [[6.0, 16.0, 1, "moved to the ionisation energy"], [9.2, 26.6, 1], [10.0, 33.5, 1], [11.0, 52.2, 1], [11.4, 49.6, 1], [11.7, 50.6, 2], [12.6, 36.6, 1], [12.9, 36.1, 1], [13.6, 38.6, 4], [14.0, 34.0, 2], [14.5, 28.2, 2], [14.8, 31.5, 3], [15.3, 30.0, 2], [15.6, 29.6, 2], [15.8, 28.6, 1], [16.0, 32.3, 2], [16.6, 30.9, 3], [16.9, 32.2, 1], [18.2, 31.3, 4], [19.4, 28.3, 2], [20.5, 40.1, 2], [23.1, 38.5, 2], [25.3, 34.9, 2], [26.2, 37.2, 2], [26.8, 36.6, 2], [28.5, 41.6, 2], [34.3, 51.9, 2], [35.7, 60.0, 2], [306.2, 436.0, 12], [424.9, 601.9, 2], [557.9, 794.4, 2]], "BEB_cross_section_Å²": {"8 eV": 1.16, "10 eV": 1.89, "12 eV": 2.75, "15 eV": 4.49, "20 eV": 8.9, "30 eV": 15.8, "50 eV": 21.5, "70 eV": 22.7, "100 eV": 22.0, "200 eV": 17.4, "500 eV": 10.2, "1000 eV": 6.18}, "its_peak": {"eV": 73, "Å²": 22.7}, "BEB_rate_coefficient_for_Maxwellian_electrons_m³_per_s": {"kT = 2 eV": {"value": 2.7e-15, "with_the_methods'_highest_and_lowest_ionisation_energies": [2.5e-15, 2.7e-15]}, "kT = 3 eV": {"value": 1e-14, "with_the_methods'_highest_and_lowest_ionisation_energies": [9.7e-15, 1e-14]}, "kT = 5 eV": {"value": 4.1e-14, "with_the_methods'_highest_and_lowest_ionisation_energies": [4e-14, 4.2e-14]}, "kT = 10 eV": {"value": 1.7e-13, "with_the_methods'_highest_and_lowest_ionisation_energies": [1.7e-13, 1.7e-13]}}, "on_G₀W₀'s_levels": {"G₀W₀_levels_[binding_eV,kinetic_eV,electrons,make-up]": [[5.5, 17.8, 1, "88% Ge 4p"], [8.9, 33.4, 1, "29% Ge 4s, 25% Ge 4p"], [9.3, 37.3, 1, "25% O 2p, 22% Ge 4p"], [9.5, 54.7, 1, "68% O 2p"], [9.8, 54.0, 1, "64% O 2p, 21% C 2p"], [10.3, 52.0, 2, "37% O 2p, 31% N 2p"], [11.7, 37.2, 1, "40% C 2p"], [11.9, 37.0, 1, "44% C 2p"], [12.4, 36.6, 2, "56% C 2p, 28% H 1s"], [12.5, 40.3, 2, "45% C 2p, 24% H 1s"], [13.1, 33.6, 2, "55% C 2p, 34% H 1s"], [13.7, 28.0, 2, "54% C 2p, 35% H 1s"], [13.9, 31.8, 3, "53% C 2p, 33% H 1s"], [14.1, 29.0, 1, "48% C 2p, 28% H 1s"], [14.4, 31.5, 2, "55% C 2p, 28% H 1s"], [14.8, 30.5, 4, "58% C 2p, 29% H 1s"], [15.4, 31.1, 4, "57% C 2p, 24% H 1s"], [16.8, 32.3, 4, "49% C 2p, 21% H 1s"], [17.4, 27.7, 2, "36% C 2p, 23% N 2p"], [18.3, 40.9, 2, "31% C 2p"], [20.6, 39.3, 2, "32% H 1s, 26% C 2s"], [22.3, 35.7, 2, "47% C 2s, 32% H 1s"], [23.1, 38.2, 2, "45% C 2s, 25% H 1s"], [23.7, 37.6, 2, "46% C 2s, 30% H 1s"], [24.6, 43.5, 2, "47% C 2s"], [29.1, 57.2, 1, "26% N 2s, 26% O 2s"], [29.1, 57.9, 1, "28% O 2s, 25% N 2s"], [30.0, 54.0, 2, "30% O 2s, 24% C 2s"], [280.2, 435.5, 12, "99% C 1s", "DFT's"], [393.8, 601.4, 2, "100% N 1s", "DFT's"], [521.6, 793.8, 2, "100% O 1s", "DFT's"]], "BEB_cross_section_Å²": {"8 eV": 0.963, "10 eV": 1.75, "12 eV": 2.89, "15 eV": 5.31, "20 eV": 10.7, "30 eV": 18.5, "50 eV": 24.6, "70 eV": 25.7, "100 eV": 24.8, "200 eV": 19.4, "500 eV": 11.3, "1000 eV": 6.82}, "its_peak": {"eV": 70, "Å²": 25.7}, "BEB_rate_coefficient_for_Maxwellian_electrons_m³_per_s": {"kT = 2 eV": 2.5e-15, "kT = 3 eV": 1.1e-14, "kT = 5 eV": 4.7e-14, "kT = 10 eV": 2e-13}, "agreement": "Its first level, at 5.52 eV, is 3% above ωB97M-V's vertical ionisation energy. Its peak is 13% above that on Hartree–Fock's levels, and its rate at kT = 3 eV is 4% above theirs."}, "in_ωB97M-V": {"dipole_moment_D": 4.85, "mean_polarisability_Å³": 18.9}, "atoms_in_ωB97X-D3(BJ)_Å": "Ge 0.000 0.000 0.000; O -0.420 1.794 -0.071; C -0.100 2.545 1.078; C -0.851 3.878 1.011; C 1.412 2.808 1.146; C -0.633 1.743 2.289; N -0.309 0.302 2.174; C 0.901 -0.070 2.923; C -1.434 -0.544 2.603; H -1.932 3.700 0.904; H -0.674 4.487 1.912; H -0.510 4.446 0.133; H 1.701 3.453 0.303; H 1.979 1.871 1.044; H 1.700 3.309 2.085; H -0.266 2.142 3.251; H -1.727 1.833 2.278; H 1.173 -1.107 2.680; H 0.729 0.015 4.011; H 1.735 0.579 2.638; H -2.316 -0.316 1.991; H -1.668 -0.384 3.671; H -1.172 -1.601 2.449", "run_times": ["ωB97X-D3(BJ) relaxations of a neutral species, with its vibrations, and its single points in four functionals and with spin–orbit coupling, and its ions at that structure, its Hartree–Fock orbitals and its dipole in small fields, in PySCF (23 atoms): 2,259 s on 8 vCPUs (AMD EPYC).", "ωB97X-D3(BJ) single points of a neutral and its cation, with the neutral's Hartree–Fock orbitals and G0W0 levels, in PySCF (23 atoms): 263 s on 8 vCPUs (AMD EPYC)."]}